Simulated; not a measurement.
{"material": "amorphous Hf₀.₉Al₀.₁O₁.₁₉N₀.₅₁ on 4H-SiC", "family": "amorphous insulators on GaN and silicon carbide", "design": {"channel": "4H-SiC", "host": "Hf", "guest": "Al", "share": 0.1, "nitrogen": 0.3}, "what": "one periodic stack of amorphous Hf₀.₉Al₀.₁O₁.₁₉N₀.₅₁ and 4H-SiC(0001), with two interfaces", "formula": "Al4Hf33C120H24N22O51Si120", "method": "Quenched from the melt with the learned potential PET-MAD, and partly relaxed in r²SCAN with the channel's inner planes held. The barriers use this stack's line-up, HSE06 edges for the channel, and dielectric-dependent PBE0 edges for the vibrating glass. The channel is two mirrored halves, whose backs are capped with hydrogen and face each other across a gap.", "check_against_measurements": {"summary": "Barriers for holes were compared with 18 photoemission values from three groups, mostly of simple oxides on GaN. A change of insulator within one group's values was 0.63 eV off, against 1.03 eV for predicting no change, but among the metal oxides alone it was hardly better than predicting no change. Barriers for electrons failed the same check (1.6 eV off, no better than no change), and oxynitrides, the interface's own dipole and the other properties are unchecked.", "properties": {"barrier for holes": {"bar": "missed, with an error in a change of 0.63 eV, where 0.5 was allowed and predicting no change gives 1.03", "least_change_taken_as_resolved": "0.65 eV"}}, "failed": {"barrier for electrons": "an error in a change of 1.63 eV, against a bar of 0.50 and 1.60 for predicting no change"}}, "known_limit": "Against 12 measured cases on GaN and SiC, ten of this method's conduction edges were within about 0.8 eV, as often high as low. MgO's was about 3 eV too low, and that of an oxide of Al and Ti 1.5 eV too high. So a change in the barrier for electrons between insulators was no better than predicting none.", "caveats": ["By our own rule, a cell is partly crystallised if its cations' strongest Bragg peak is over half a perfect crystal's. Glassy ones have 0.15 to 0.4 of it, and some lie between.", "The hybrid's gaps of these glasses can miss those of real films by about 2 eV either way. Silica's is 9.9 eV against a measured 8.9 (Afanas'ev and Stesmans, 2000), and MgO's barriers on GaN are 2.3 eV for holes and 0.1 for electrons, against a measured 1.2 and 2.8 (Supardan and colleagues, 2019)."], "against_photoemission": "This very pair wasn't compared. In the check's HfO₂ on 4H-SiC, the insulator's conduction edge over the channel's valence edge is 0.23 eV above one group's measured value, and the barrier for holes is 0.57 eV above one group's measured value. Nitrogen moves the valence edge, and this design may miss by another amount.", "quench_ps": 13.8, "partly_crystallised": false, "strongest_bragg_peak_of_the_cations": 0.306, "barriers_ev": {"electrons": 0.369, "holes": 0.874}, "r2scan_gap_at_one_k_point_ev": 2.906, "largest_force_left_ev_angstrom": 0.051, "structure_from_learned_potential": {"lattice_angstrom": [[9.228, 5.328, 0.0], [-9.228, 5.328, 0.0], [0.0, 0.0, 43.912]], "sites_fractional": [["Si", 0.0017, 0.497, 0.6274], ["Si", 0.1661, 0.8306, 0.624], ["Si", 0.993, 0.9936, 0.6235], ["Si", 0.1629, 0.3272, 0.622], ["Si", 0.3313, 0.6647, 0.6246], ["Si", 0.3286, 0.1638, 0.6243], ["Si", 0.4957, 0.496, 0.6244], ["Si", 0.6612, 0.8329, 0.6237], ["Si", 0.4954, 0.9968, 0.626], ["Si", 0.6647, 0.3343, 0.6242], ["Si", 0.8359, 0.667, 0.6244], ["Si", 0.83, 0.1634, 0.6229], ["C", 0.1643, 0.6631, 0.6105], ["C", 0.3317, 0.9983, 0.6102], ["C", 0.1617, 0.1608, 0.6091], ["C", 0.3311, 0.4974, 0.61], ["C", 0.4965, 0.8323, 0.6097], ["C", 0.4979, 0.3318, 0.61], ["C", 0.6654, 0.6652, 0.6114], ["C", 0.8284, 0.9972, 0.6091], ["C", 0.663, 0.1655, 0.6108], ["C", 0.8343, 0.499, 0.6111], ["C", 0.9996, 0.8306, 0.6096], ["C", 0.9972, 0.3311, 0.6099], ["Si", 0.166, 0.6658, 0.5673], ["Si", 0.3332, 0.9995, 0.5671], ["Si", 0.1657, 0.1652, 0.5665], ["Si", 0.3332, 0.4998, 0.5668], ["Si", 0.4992, 0.8335, 0.5669], ["Si", 0.4997, 0.333, 0.5668], ["Si", 0.6665, 0.6663, 0.5672], ["Si", 0.8324, 0.9996, 0.5664], ["Si", 0.6655, 0.1663, 0.5671], ["Si", 0.834, 0.5, 0.5673], ["Si", 0.0001, 0.8327, 0.5667], ["Si", 0.9994, 0.3334, 0.5668], ["C", 0.1667, 0.5, 0.5525], ["C", 0.3333, 0.8333, 0.5525], ["C", 0.1667, 1.0, 0.5525], ["C", 0.3333, 0.3333, 0.5525], ["C", 0.5, 0.6667, 0.5525], ["C", 0.5, 0.1667, 0.5525], ["C", 0.6667, 0.5, 0.5525], ["C", 0.8333, 0.8333, 0.5525], ["C", 0.6667, 1.0, 0.5525], ["C", 0.8333, 0.3333, 0.5525], ["C", 0.0, 0.6667, 0.5525], ["C", 0.0, 0.1667, 0.5525], ["Si", 0.1667, 0.5, 0.5094], ["Si", 0.3333, 0.8333, 0.5094], ["Si", 0.1667, 1.0, 0.5094], ["Si", 0.3333, 0.3333, 0.5094], ["Si", 0.5, 0.6667, 0.5094], ["Si", 0.5, 0.1667, 0.5094], ["Si", 0.6667, 0.5, 0.5094], ["Si", 0.8333, 0.8333, 0.5094], ["Si", 0.6667, 1.0, 0.5094], ["Si", 0.8333, 0.3333, 0.5094], ["Si", 0.0, 0.6667, 0.5094], ["Si", 0.0, 0.1667, 0.5094], ["C", 0.1667, 0.6667, 0.495], ["C", 0.3333, 0.0, 0.495], ["C", 0.1667, 0.1667, 0.495], ["C", 0.3333, 0.5, 0.495], ["C", 0.5, 0.8333, 0.495], ["C", 0.5, 0.3333, 0.495], ["C", 0.6667, 0.6667, 0.495], ["C", 0.8333, 0.0, 0.495], ["C", 0.6667, 0.1667, 0.495], ["C", 0.8333, 0.5, 0.495], ["C", 0.0, 0.8333, 0.495], ["C", 0.0, 0.3333, 0.495], ["Si", 0.1667, 0.6667, 0.452], ["Si", 0.3333, 0.0, 0.452], ["Si", 0.1667, 0.1667, 0.452], ["Si", 0.3333, 0.5, 0.452], ["Si", 0.5, 0.8333, 0.452], ["Si", 0.5, 0.3333, 0.452], ["Si", 0.6667, 0.6667, 0.452], ["Si", 0.8333, 0.0, 0.452], ["Si", 0.6667, 0.1667, 0.452], ["Si", 0.8333, 0.5, 0.452], ["Si", 0.0, 0.8333, 0.452], ["Si", 0.0, 0.3333, 0.452], ["C", 1.0, 0.5, 0.4378], ["C", 0.1667, 0.8333, 0.4378], ["C", 0.0, 0.0, 0.4378], ["C", 0.1667, 0.3333, 0.4378], ["C", 0.3333, 0.6667, 0.4378], ["C", 0.3333, 0.1667, 0.4378], ["C", 0.5, 0.5, 0.4378], ["C", 0.6667, 0.8333, 0.4378], ["C", 0.5, 1.0, 0.4378], ["C", 0.6667, 0.3333, 0.4378], ["C", 0.8333, 0.6667, 0.4378], ["C", 0.8333, 0.1667, 0.4378], ["Si", 1.0, 0.5, 0.3947], ["Si", 0.1667, 0.8333, 0.3947], ["Si", 0.0, 0.0, 0.3947], ["Si", 0.1667, 0.3333, 0.3947], ["Si", 0.3333, 0.6667, 0.3947], ["Si", 0.3333, 0.1667, 0.3947], ["Si", 0.5, 0.5, 0.3947], ["Si", 0.6667, 0.8333, 0.3947], ["Si", 0.5, 1.0, 0.3947], ["Si", 0.6667, 0.3333, 0.3947], ["Si", 0.8333, 0.6667, 0.3947], ["Si", 0.8333, 0.1667, 0.3947], ["C", 0.1667, 0.6667, 0.3804], ["C", 0.3333, 0.0, 0.3804], ["C", 0.1667, 0.1667, 0.3804], ["C", 0.3333, 0.5, 0.3804], ["C", 0.5, 0.8333, 0.3804], ["C", 0.5, 0.3333, 0.3804], ["C", 0.6667, 0.6667, 0.3804], ["C", 0.8333, 0.0, 0.3804], ["C", 0.6667, 0.1667, 0.3804], ["C", 0.8333, 0.5, 0.3804], ["C", 0.0, 0.8333, 0.3804], ["C", 0.0, 0.3333, 0.3804], ["H", 0.1667, 0.6667, 0.356], ["H", 0.3333, 0.0, 0.356], ["H", 0.1667, 0.1667, 0.356], ["H", 0.3333, 0.5, 0.356], ["H", 0.5, 0.8333, 0.356], ["H", 0.5, 0.3333, 0.356], ["H", 0.6667, 0.6667, 0.356], ["H", 0.8333, 0.0, 0.356], ["H", 0.6667, 0.1667, 0.356], ["H", 0.8333, 0.5, 0.356], ["H", 0.0, 0.8333, 0.356], ["H", 0.0, 0.3333, 0.356], ["Si", 0.9986, 0.5098, 0.9994], ["Si", 0.1675, 0.8443, 0.9987], ["Si", 0.0011, 0.0074, 0.0005], ["Si", 0.1711, 0.346, 0.0001], ["Si", 0.3323, 0.6779, 0.0009], ["Si", 0.3342, 0.1767, 0.9975], ["Si", 0.4995, 0.5106, 0.0011], ["Si", 0.6649, 0.8422, 0.0014], ["Si", 0.5032, 0.0088, 0.9965], ["Si", 0.6691, 0.3423, 0.0005], ["Si", 0.8301, 0.6753, 0.9982], ["Si", 0.8369, 0.1745, 0.002], ["C", 0.1655, 0.6756, 0.0139], ["C", 0.3363, 0.0097, 0.0123], ["C", 0.1678, 0.1753, 0.0131], ["C", 0.334, 0.5103, 0.0148], ["C", 0.4992, 0.8424, 0.0142], ["C", 0.4996, 0.3411, 0.0137], ["C", 0.6661, 0.6745, 0.0144], ["C", 0.835, 0.0067, 0.0151], ["C", 0.6678, 0.1729, 0.0136], ["C", 0.8335, 0.5096, 0.014], ["C", 0.9999, 0.8401, 0.0139], ["C", 0.0029, 0.3431, 0.0142], ["Si", 0.1662, 0.6684, 0.0571], ["Si", 0.3342, 0.0019, 0.0563], ["Si", 0.1671, 0.1679, 0.0569], ["Si", 0.3334, 0.5017, 0.0577], ["Si", 0.4996, 0.8352, 0.0573], ["Si", 0.4996, 0.3342, 0.057], ["Si", 0.6669, 0.6677, 0.0574], ["Si", 0.8338, 0.0009, 0.0579], ["Si", 0.6662, 0.1672, 0.057], ["Si", 0.8336, 0.5021, 0.0571], ["Si", 0.0001, 0.8341, 0.057], ["Si", 0.0007, 0.3353, 0.0574], ["C", 0.1667, 0.5, 0.0716], ["C", 0.3333, 0.8333, 0.0716], ["C", 0.1667, 1.0, 0.0716], ["C", 0.3333, 0.3333, 0.0716], ["C", 0.5, 0.6667, 0.0716], ["C", 0.5, 0.1667, 0.0716], ["C", 0.6667, 0.5, 0.0716], ["C", 0.8333, 0.8333, 0.0716], ["C", 0.6667, 1.0, 0.0716], ["C", 0.8333, 0.3333, 0.0716], ["C", 0.0, 0.6667, 0.0716], ["C", 0.0, 0.1667, 0.0716], ["Si", 0.1667, 0.5, 0.1147], ["Si", 0.3333, 0.8333, 0.1147], ["Si", 0.1667, 1.0, 0.1147], ["Si", 0.3333, 0.3333, 0.1147], ["Si", 0.5, 0.6667, 0.1147], ["Si", 0.5, 0.1667, 0.1147], ["Si", 0.6667, 0.5, 0.1147], ["Si", 0.8333, 0.8333, 0.1147], ["Si", 0.6667, 1.0, 0.1147], ["Si", 0.8333, 0.3333, 0.1147], ["Si", 0.0, 0.6667, 0.1147], ["Si", 0.0, 0.1667, 0.1147], ["C", 0.1667, 0.6667, 0.129], ["C", 0.3333, 0.0, 0.129], ["C", 0.1667, 0.1667, 0.129], ["C", 0.3333, 0.5, 0.129], ["C", 0.5, 0.8333, 0.129], ["C", 0.5, 0.3333, 0.129], ["C", 0.6667, 0.6667, 0.129], ["C", 0.8333, 0.0, 0.129], ["C", 0.6667, 0.1667, 0.129], ["C", 0.8333, 0.5, 0.129], ["C", 0.0, 0.8333, 0.129], ["C", 0.0, 0.3333, 0.129], ["Si", 0.1667, 0.6667, 0.172], ["Si", 0.3333, 0.0, 0.172], ["Si", 0.1667, 0.1667, 0.172], ["Si", 0.3333, 0.5, 0.172], ["Si", 0.5, 0.8333, 0.172], ["Si", 0.5, 0.3333, 0.172], ["Si", 0.6667, 0.6667, 0.172], ["Si", 0.8333, 0.0, 0.172], ["Si", 0.6667, 0.1667, 0.172], ["Si", 0.8333, 0.5, 0.172], ["Si", 0.0, 0.8333, 0.172], ["Si", 0.0, 0.3333, 0.172], ["C", 1.0, 0.5, 0.1862], ["C", 0.1667, 0.8333, 0.1862], ["C", 0.0, 0.0, 0.1862], ["C", 0.1667, 0.3333, 0.1862], ["C", 0.3333, 0.6667, 0.1862], ["C", 0.3333, 0.1667, 0.1862], ["C", 0.5, 0.5, 0.1862], ["C", 0.6667, 0.8333, 0.1862], ["C", 0.5, 1.0, 0.1862], ["C", 0.6667, 0.3333, 0.1862], ["C", 0.8333, 0.6667, 0.1862], ["C", 0.8333, 0.1667, 0.1862], ["Si", 1.0, 0.5, 0.2294], ["Si", 0.1667, 0.8333, 0.2294], ["Si", 0.0, 0.0, 0.2294], ["Si", 0.1667, 0.3333, 0.2294], ["Si", 0.3333, 0.6667, 0.2294], ["Si", 0.3333, 0.1667, 0.2294], ["Si", 0.5, 0.5, 0.2294], ["Si", 0.6667, 0.8333, 0.2294], ["Si", 0.5, 1.0, 0.2294], ["Si", 0.6667, 0.3333, 0.2294], ["Si", 0.8333, 0.6667, 0.2294], ["Si", 0.8333, 0.1667, 0.2294], ["C", 0.1667, 0.6667, 0.2437], ["C", 0.3333, 0.0, 0.2437], ["C", 0.1667, 0.1667, 0.2437], ["C", 0.3333, 0.5, 0.2437], ["C", 0.5, 0.8333, 0.2437], ["C", 0.5, 0.3333, 0.2437], ["C", 0.6667, 0.6667, 0.2437], ["C", 0.8333, 0.0, 0.2437], ["C", 0.6667, 0.1667, 0.2437], ["C", 0.8333, 0.5, 0.2437], ["C", 0.0, 0.8333, 0.2437], ["C", 0.0, 0.3333, 0.2437], ["H", 0.1667, 0.6667, 0.2681], ["H", 0.3333, 0.0, 0.2681], ["H", 0.1667, 0.1667, 0.2681], ["H", 0.3333, 0.5, 0.2681], ["H", 0.5, 0.8333, 0.2681], ["H", 0.5, 0.3333, 0.2681], ["H", 0.6667, 0.6667, 0.2681], ["H", 0.8333, 0.0, 0.2681], ["H", 0.6667, 0.1667, 0.2681], ["H", 0.8333, 0.5, 0.2681], ["H", 0.0, 0.8333, 0.2681], ["H", 0.0, 0.3333, 0.2681], ["Hf", 0.1766, 0.3313, 0.8687], ["O", 0.8429, 0.6669, 0.6629], ["O", 0.4578, 0.4742, 0.9049], ["O", 0.1654, 0.8286, 0.6618], ["O", 0.5676, 0.2901, 0.9018], ["Hf", 0.6803, 0.5267, 0.6924], ["Hf", 0.5176, 0.3524, 0.9386], ["N", 0.9922, 0.5119, 0.9599], ["O", 0.1731, 0.2081, 0.8335], ["O", 0.1387, 0.7091, 0.9039], ["O", 0.1781, 0.4473, 0.9074], ["O", 0.1158, 0.1528, 0.8965], ["Hf", 0.0024, 0.353, 0.9377], ["O", 0.1496, 0.1727, 0.7767], ["O", 0.5062, 0.1562, 0.7153], ["O", 0.1197, 0.6847, 0.8413], ["Hf", 0.2973, 0.0047, 0.6923], ["O", 0.9629, 0.0787, 0.7127], ["O", 0.5955, 0.1643, 0.8329], ["O", 0.6111, 0.996, 0.7812], ["N", 0.3149, 0.5079, 0.7746], ["O", 0.6513, 0.8365, 0.6617], ["O", 0.6669, 0.3422, 0.6629], ["Hf", 0.3128, 0.3202, 0.6893], ["N", 0.8493, 0.2533, 0.9059], ["Hf", 0.0188, 0.6599, 0.6954], ["O", 0.5115, 0.4092, 0.78], ["O", 0.6756, 0.8566, 0.9642], ["O", 0.1816, 0.3687, 0.9623], ["O", 0.8275, 0.1621, 0.6611], ["O", 0.6608, 0.2906, 0.7721], ["Hf", 0.6966, 0.0608, 0.9294], ["Hf", 0.7818, 0.2052, 0.8629], ["Hf", 0.8599, 0.4095, 0.7522], ["O", 0.4065, 0.6425, 0.7236], ["Hf", 0.4572, 0.2326, 0.7522], ["O", 0.9604, 0.9676, 0.6595], ["Hf", 0.5331, 0.5315, 0.8609], ["N", 0.2928, 0.9978, 0.9023], ["O", 0.8611, 0.932, 0.7675], ["Al", 0.5341, 0.8437, 0.8746], ["N", 0.4928, 0.9956, 0.6658], ["Al", 0.6874, 0.9128, 0.7611], ["N", 0.9756, 0.875, 0.8383], ["N", 0.3314, 0.1902, 0.9577], ["Al", 0.8229, 0.8536, 0.9462], ["N", 0.8271, 0.6918, 0.9589], ["O", 0.1768, 0.3815, 0.7161], ["Hf", 0.0592, 0.0174, 0.7438], ["Al", 0.2272, 0.5333, 0.7404], ["Hf", 0.8711, 0.9238, 0.8728], ["N", 0.5121, 0.0048, 0.9571], ["Hf", 0.5156, 0.5708, 0.7518], ["O", 0.692, 0.5899, 0.8294], ["Hf", 0.4568, 0.9863, 0.8065], ["O", 0.6525, 0.7668, 0.8685], ["N", 0.0143, 0.4043, 0.7822], ["O", 0.267, 0.1605, 0.7223], ["N", 0.0088, 0.4919, 0.6667], ["Hf", 0.1318, 0.8376, 0.8686], ["O", 0.8096, 0.4009, 0.844], ["Hf", 0.6647, 0.1802, 0.6886], ["Hf", 0.6478, 0.3878, 0.8137], ["Hf", 0.9906, 0.5092, 0.8206], ["O", 0.6675, 0.3482, 0.9635], ["Hf", 0.1662, 0.0492, 0.9291], ["O", 0.3306, 0.6843, 0.9629], ["O", 0.9939, 0.001, 0.962], ["N", 0.3405, 0.047, 0.7765], ["O", 0.4923, 0.3313, 0.8476], ["N", 0.3183, 0.1662, 0.6629], ["Hf", 0.4687, 0.8125, 0.6931], ["O", 0.3468, 0.8671, 0.7187], ["N", 0.585, 0.0304, 0.8874], ["O", 0.8511, 0.1793, 0.9642], ["O", 0.6938, 0.6992, 0.7149], ["N", 0.0527, 0.8586, 0.7795], ["O", 0.8566, 0.5587, 0.7925], ["O", 0.4897, 0.5146, 0.9629], ["Hf", 0.996, 0.6817, 0.9372], ["N", 0.352, 0.5101, 0.8416], ["Hf", 0.8485, 0.7621, 0.7993], ["O", 0.4276, 0.7428, 0.9071], ["Hf", 0.3394, 0.8652, 0.9299], ["O", 0.4666, 0.8385, 0.8379], ["N", 0.1673, 0.8497, 0.9587], ["Hf", 0.4581, 0.1326, 0.8721], ["O", 0.1593, 0.3163, 0.6596], ["O", 0.3427, 0.6711, 0.6615], ["N", 0.2947, 0.9946, 0.8402], ["O", 0.7963, 0.9463, 0.9151], ["Hf", 0.4208, 0.675, 0.8075], ["Hf", 0.9974, 0.3131, 0.6897], ["O", 0.1118, 0.61, 0.734], ["Hf", 0.1543, 0.3398, 0.7987], ["N", 0.8319, 0.536, 0.7195], ["Hf", 0.8131, 0.8967, 0.693], ["O", 0.0392, 0.3617, 0.8434], ["O", 0.6613, 0.9294, 0.7194], ["N", 0.6129, 0.7288, 0.7835], ["O", 0.9828, 0.8482, 0.9044], ["N", 0.0974, 0.8706, 0.7176], ["O", 0.3139, 0.7707, 0.7872], ["Hf", 0.2045, 0.8288, 0.7563], ["O", 0.4949, 0.4115, 0.7194], ["Hf", 0.1689, 0.0323, 0.8111], ["Hf", 0.3578, 0.5554, 0.9327], ["O", 0.4894, 0.4831, 0.6625], ["O", 0.8483, 0.0705, 0.8514], ["N", 0.8337, 0.2683, 0.7188]]}, "structure_after_r2scan": {"lattice_angstrom": [[9.228, 5.328, 0.0], [-9.228, 5.328, 0.0], [0.0, 0.0, 43.912]], "sites_fractional": [["Si", 0.0035, 0.4952, 0.6269], ["Si", 0.1667, 0.8278, 0.6241], ["Si", 0.9948, 0.9918, 0.6233], ["Si", 0.1655, 0.325, 0.6219], ["Si", 0.3331, 0.662, 0.6246], ["Si", 0.3298, 0.1601, 0.6244], ["Si", 0.4967, 0.4926, 0.6246], ["Si", 0.6628, 0.83, 0.6236], ["Si", 0.4967, 0.9928, 0.6262], ["Si", 0.666, 0.3308, 0.624], ["Si", 0.8362, 0.6653, 0.6246], ["Si", 0.8325, 0.1609, 0.6226], ["C", 0.1662, 0.6614, 0.6104], ["C", 0.3328, 0.9951, 0.6103], ["C", 0.1634, 0.1587, 0.609], ["C", 0.3326, 0.4952, 0.6099], ["C", 0.4981, 0.8294, 0.6097], ["C", 0.4992, 0.3289, 0.61], ["C", 0.6659, 0.6625, 0.6114], ["C", 0.8297, 0.9947, 0.609], ["C", 0.6647, 0.1628, 0.6108], ["C", 0.835, 0.4974, 0.6113], ["C", 0.0004, 0.8284, 0.6096], ["C", 0.9994, 0.3291, 0.6098], ["Si", 0.1663, 0.6655, 0.5673], ["Si", 0.3334, 0.999, 0.5672], ["Si", 0.1659, 0.1648, 0.5665], ["Si", 0.3335, 0.4995, 0.5668], ["Si", 0.4994, 0.8331, 0.5669], ["Si", 0.4998, 0.3325, 0.567], ["Si", 0.6664, 0.6657, 0.5673], ["Si", 0.8325, 0.9991, 0.5664], ["Si", 0.6656, 0.1657, 0.5671], ["Si", 0.8342, 0.4999, 0.5674], ["Si", 0.0002, 0.8323, 0.5668], ["Si", 0.9999, 0.3331, 0.5668], ["C", 0.1667, 0.5, 0.5525], ["C", 0.3333, 0.8333, 0.5525], ["C", 0.1667, 1.0, 0.5525], ["C", 0.3333, 0.3333, 0.5525], ["C", 0.5, 0.6667, 0.5525], ["C", 0.5, 0.1667, 0.5525], ["C", 0.6667, 0.5, 0.5525], ["C", 0.8333, 0.8333, 0.5525], ["C", 0.6667, 1.0, 0.5525], ["C", 0.8333, 0.3333, 0.5525], ["C", 0.0, 0.6667, 0.5525], ["C", 0.0, 0.1667, 0.5525], ["Si", 0.1667, 0.5, 0.5094], ["Si", 0.3333, 0.8333, 0.5094], ["Si", 0.1667, 1.0, 0.5094], ["Si", 0.3333, 0.3333, 0.5094], ["Si", 0.5, 0.6667, 0.5094], ["Si", 0.5, 0.1667, 0.5094], ["Si", 0.6667, 0.5, 0.5094], ["Si", 0.8333, 0.8333, 0.5094], ["Si", 0.6667, 1.0, 0.5094], ["Si", 0.8333, 0.3333, 0.5094], ["Si", 0.0, 0.6667, 0.5094], ["Si", 0.0, 0.1667, 0.5094], ["C", 0.1667, 0.6667, 0.495], ["C", 0.3333, 0.0, 0.495], ["C", 0.1667, 0.1667, 0.495], ["C", 0.3333, 0.5, 0.495], ["C", 0.5, 0.8333, 0.495], ["C", 0.5, 0.3333, 0.495], ["C", 0.6667, 0.6667, 0.495], ["C", 0.8333, 0.0, 0.495], ["C", 0.6667, 0.1667, 0.495], ["C", 0.8333, 0.5, 0.495], ["C", 0.0, 0.8333, 0.495], ["C", 0.0, 0.3333, 0.495], ["Si", 0.1667, 0.6667, 0.452], ["Si", 0.3333, 0.0, 0.452], ["Si", 0.1667, 0.1667, 0.452], ["Si", 0.3333, 0.5, 0.452], ["Si", 0.5, 0.8333, 0.452], ["Si", 0.5, 0.3333, 0.452], ["Si", 0.6667, 0.6667, 0.452], ["Si", 0.8333, 0.0, 0.452], ["Si", 0.6667, 0.1667, 0.452], ["Si", 0.8333, 0.5, 0.452], ["Si", 0.0, 0.8333, 0.452], ["Si", 0.0, 0.3333, 0.452], ["C", 1.0, 0.5, 0.4378], ["C", 0.1667, 0.8333, 0.4378], ["C", 0.0, 0.0, 0.4378], ["C", 0.1667, 0.3333, 0.4378], ["C", 0.3333, 0.6667, 0.4378], ["C", 0.3333, 0.1667, 0.4378], ["C", 0.5, 0.5, 0.4378], ["C", 0.6667, 0.8333, 0.4378], ["C", 0.5, 1.0, 0.4378], ["C", 0.6667, 0.3333, 0.4378], ["C", 0.8333, 0.6667, 0.4378], ["C", 0.8333, 0.1667, 0.4378], ["Si", 1.0, 0.5, 0.3947], ["Si", 0.1667, 0.8333, 0.3947], ["Si", 0.0, 0.0, 0.3947], ["Si", 0.1667, 0.3333, 0.3947], ["Si", 0.3333, 0.6667, 0.3947], ["Si", 0.3333, 0.1667, 0.3947], ["Si", 0.5, 0.5, 0.3947], ["Si", 0.6667, 0.8333, 0.3947], ["Si", 0.5, 1.0, 0.3947], ["Si", 0.6667, 0.3333, 0.3947], ["Si", 0.8333, 0.6667, 0.3947], ["Si", 0.8333, 0.1667, 0.3947], ["C", 0.1667, 0.6667, 0.3804], ["C", 0.3333, 0.0, 0.3804], ["C", 0.1667, 0.1667, 0.3804], ["C", 0.3333, 0.5, 0.3804], ["C", 0.5, 0.8333, 0.3804], ["C", 0.5, 0.3333, 0.3804], ["C", 0.6667, 0.6667, 0.3804], ["C", 0.8333, 0.0, 0.3804], ["C", 0.6667, 0.1667, 0.3804], ["C", 0.8333, 0.5, 0.3804], ["C", 0.0, 0.8333, 0.3804], ["C", 0.0, 0.3333, 0.3804], ["H", 0.1667, 0.6667, 0.356], ["H", 0.3333, 0.0, 0.356], ["H", 0.1667, 0.1667, 0.356], ["H", 0.3333, 0.5, 0.356], ["H", 0.5, 0.8333, 0.356], ["H", 0.5, 0.3333, 0.356], ["H", 0.6667, 0.6667, 0.356], ["H", 0.8333, 0.0, 0.356], ["H", 0.6667, 0.1667, 0.356], ["H", 0.8333, 0.5, 0.356], ["H", 0.0, 0.8333, 0.356], ["H", 0.0, 0.3333, 0.356], ["Si", 0.9981, 0.5047, 0.9994], ["Si", 0.1679, 0.8393, 0.9988], ["Si", 0.0011, 0.0032, 0.0007], ["Si", 0.1699, 0.3409, 0.0002], ["Si", 0.3325, 0.6727, 0.0007], ["Si", 0.334, 0.1714, 0.9978], ["Si", 0.4996, 0.506, 0.0007], ["Si", 0.6655, 0.839, 0.0014], ["Si", 0.5032, 0.004, 0.9967], ["Si", 0.6689, 0.3386, 0.0005], ["Si", 0.8307, 0.6711, 0.9984], ["Si", 0.8365, 0.1705, 0.002], ["C", 0.1659, 0.6712, 0.0139], ["C", 0.3362, 0.0054, 0.0125], ["C", 0.1677, 0.1714, 0.0132], ["C", 0.3342, 0.5059, 0.0146], ["C", 0.4994, 0.8379, 0.0142], ["C", 0.4997, 0.3376, 0.0138], ["C", 0.6658, 0.671, 0.0142], ["C", 0.8351, 0.0033, 0.0152], ["C", 0.6679, 0.1699, 0.0136], ["C", 0.8333, 0.5056, 0.0141], ["C", 0.0004, 0.8366, 0.014], ["C", 0.0023, 0.3389, 0.0144], ["Si", 0.1662, 0.6676, 0.057], ["Si", 0.3341, 0.0009, 0.0563], ["Si", 0.1669, 0.1672, 0.0569], ["Si", 0.3335, 0.501, 0.0575], ["Si", 0.4996, 0.8343, 0.0572], ["Si", 0.4995, 0.3337, 0.057], ["Si", 0.6666, 0.667, 0.0573], ["Si", 0.8338, 0.0003, 0.0578], ["Si", 0.6661, 0.1666, 0.057], ["Si", 0.8335, 0.5014, 0.0571], ["Si", 0.0001, 0.8334, 0.057], ["Si", 0.0005, 0.3346, 0.0574], ["C", 0.1667, 0.5, 0.0716], ["C", 0.3333, 0.8333, 0.0716], ["C", 0.1667, 1.0, 0.0716], ["C", 0.3333, 0.3333, 0.0716], ["C", 0.5, 0.6667, 0.0716], ["C", 0.5, 0.1667, 0.0716], ["C", 0.6667, 0.5, 0.0716], ["C", 0.8333, 0.8333, 0.0716], ["C", 0.6667, 1.0, 0.0716], ["C", 0.8333, 0.3333, 0.0716], ["C", 0.0, 0.6667, 0.0716], ["C", 0.0, 0.1667, 0.0716], ["Si", 0.1667, 0.5, 0.1147], ["Si", 0.3333, 0.8333, 0.1147], ["Si", 0.1667, 1.0, 0.1147], ["Si", 0.3333, 0.3333, 0.1147], ["Si", 0.5, 0.6667, 0.1147], ["Si", 0.5, 0.1667, 0.1147], ["Si", 0.6667, 0.5, 0.1147], ["Si", 0.8333, 0.8333, 0.1147], ["Si", 0.6667, 1.0, 0.1147], ["Si", 0.8333, 0.3333, 0.1147], ["Si", 0.0, 0.6667, 0.1147], ["Si", 0.0, 0.1667, 0.1147], ["C", 0.1667, 0.6667, 0.129], ["C", 0.3333, 0.0, 0.129], ["C", 0.1667, 0.1667, 0.129], ["C", 0.3333, 0.5, 0.129], ["C", 0.5, 0.8333, 0.129], ["C", 0.5, 0.3333, 0.129], ["C", 0.6667, 0.6667, 0.129], ["C", 0.8333, 0.0, 0.129], ["C", 0.6667, 0.1667, 0.129], ["C", 0.8333, 0.5, 0.129], ["C", 0.0, 0.8333, 0.129], ["C", 0.0, 0.3333, 0.129], ["Si", 0.1667, 0.6667, 0.172], ["Si", 0.3333, 0.0, 0.172], ["Si", 0.1667, 0.1667, 0.172], ["Si", 0.3333, 0.5, 0.172], ["Si", 0.5, 0.8333, 0.172], ["Si", 0.5, 0.3333, 0.172], ["Si", 0.6667, 0.6667, 0.172], ["Si", 0.8333, 0.0, 0.172], ["Si", 0.6667, 0.1667, 0.172], ["Si", 0.8333, 0.5, 0.172], ["Si", 0.0, 0.8333, 0.172], ["Si", 0.0, 0.3333, 0.172], ["C", 1.0, 0.5, 0.1862], ["C", 0.1667, 0.8333, 0.1862], ["C", 0.0, 0.0, 0.1862], ["C", 0.1667, 0.3333, 0.1862], ["C", 0.3333, 0.6667, 0.1862], ["C", 0.3333, 0.1667, 0.1862], ["C", 0.5, 0.5, 0.1862], ["C", 0.6667, 0.8333, 0.1862], ["C", 0.5, 1.0, 0.1862], ["C", 0.6667, 0.3333, 0.1862], ["C", 0.8333, 0.6667, 0.1862], ["C", 0.8333, 0.1667, 0.1862], ["Si", 1.0, 0.5, 0.2294], ["Si", 0.1667, 0.8333, 0.2294], ["Si", 0.0, 0.0, 0.2294], ["Si", 0.1667, 0.3333, 0.2294], ["Si", 0.3333, 0.6667, 0.2294], ["Si", 0.3333, 0.1667, 0.2294], ["Si", 0.5, 0.5, 0.2294], ["Si", 0.6667, 0.8333, 0.2294], ["Si", 0.5, 1.0, 0.2294], ["Si", 0.6667, 0.3333, 0.2294], ["Si", 0.8333, 0.6667, 0.2294], ["Si", 0.8333, 0.1667, 0.2294], ["C", 0.1667, 0.6667, 0.2437], ["C", 0.3333, 0.0, 0.2437], ["C", 0.1667, 0.1667, 0.2437], ["C", 0.3333, 0.5, 0.2437], ["C", 0.5, 0.8333, 0.2437], ["C", 0.5, 0.3333, 0.2437], ["C", 0.6667, 0.6667, 0.2437], ["C", 0.8333, 0.0, 0.2437], ["C", 0.6667, 0.1667, 0.2437], ["C", 0.8333, 0.5, 0.2437], ["C", 0.0, 0.8333, 0.2437], ["C", 0.0, 0.3333, 0.2437], ["H", 0.1667, 0.6667, 0.2681], ["H", 0.3333, 0.0, 0.2681], ["H", 0.1667, 0.1667, 0.2681], ["H", 0.3333, 0.5, 0.2681], ["H", 0.5, 0.8333, 0.2681], ["H", 0.5, 0.3333, 0.2681], ["H", 0.6667, 0.6667, 0.2681], ["H", 0.8333, 0.0, 0.2681], ["H", 0.6667, 0.1667, 0.2681], ["H", 0.8333, 0.5, 0.2681], ["H", 0.0, 0.8333, 0.2681], ["H", 0.0, 0.3333, 0.2681], ["Hf", 0.1779, 0.318, 0.8697], ["O", 0.84, 0.6674, 0.6633], ["O", 0.4406, 0.4505, 0.9037], ["O", 0.1662, 0.8228, 0.6618], ["O", 0.5664, 0.2816, 0.9014], ["Hf", 0.6846, 0.5135, 0.6921], ["Hf", 0.5136, 0.341, 0.9383], ["N", 0.9909, 0.5041, 0.96], ["O", 0.1675, 0.1876, 0.8347], ["O", 0.1402, 0.6961, 0.9048], ["O", 0.1716, 0.4365, 0.9072], ["O", 0.1296, 0.1514, 0.8987], ["Hf", 0.9989, 0.3443, 0.9375], ["O", 0.1677, 0.1637, 0.777], ["O", 0.5123, 0.1441, 0.7157], ["O", 0.1257, 0.6675, 0.8426], ["Hf", 0.3019, 0.9959, 0.6923], ["O", 0.9609, 0.0537, 0.7143], ["O", 0.6019, 0.1469, 0.8336], ["O", 0.6185, 0.9785, 0.7819], ["N", 0.3228, 0.4942, 0.774], ["O", 0.6559, 0.8322, 0.6617], ["O", 0.6697, 0.3345, 0.6628], ["Hf", 0.3165, 0.3114, 0.6895], ["N", 0.8468, 0.2363, 0.9061], ["Hf", 0.0272, 0.6532, 0.6965], ["O", 0.5212, 0.3979, 0.7795], ["O", 0.6801, 0.8552, 0.9641], ["O", 0.1785, 0.3613, 0.9624], ["O", 0.8328, 0.1602, 0.6606], ["O", 0.6677, 0.2761, 0.772], ["Hf", 0.6973, 0.0453, 0.93], ["Hf", 0.7899, 0.1917, 0.8624], ["Hf", 0.8684, 0.3962, 0.7522], ["O", 0.4081, 0.6265, 0.7227], ["Hf", 0.4618, 0.2187, 0.7525], ["O", 0.9662, 0.9688, 0.6594], ["Hf", 0.5277, 0.5062, 0.86], ["N", 0.2934, 0.9844, 0.9024], ["O", 0.8709, 0.9205, 0.7698], ["Al", 0.5337, 0.826, 0.8752], ["N", 0.4953, 0.9884, 0.6659], ["Al", 0.6973, 0.8985, 0.7616], ["N", 0.9804, 0.8574, 0.8387], ["N", 0.3317, 0.1799, 0.9582], ["Al", 0.8261, 0.8471, 0.9465], ["N", 0.8296, 0.686, 0.9592], ["O", 0.1758, 0.3651, 0.7162], ["Hf", 0.0658, 0.0054, 0.7446], ["Al", 0.2318, 0.5175, 0.7403], ["Hf", 0.8607, 0.8929, 0.8725], ["N", 0.5119, 0.9962, 0.9575], ["Hf", 0.5224, 0.5577, 0.7509], ["O", 0.6937, 0.5729, 0.8299], ["Hf", 0.4658, 0.9717, 0.8071], ["O", 0.6451, 0.74, 0.8696], ["N", 0.0228, 0.3896, 0.7833], ["O", 0.2722, 0.1483, 0.7222], ["N", 0.0112, 0.4884, 0.6662], ["Hf", 0.1347, 0.8225, 0.8687], ["O", 0.8123, 0.3865, 0.8442], ["Hf", 0.6689, 0.172, 0.6882], ["Hf", 0.6539, 0.3723, 0.8136], ["Hf", 0.9959, 0.4937, 0.8214], ["O", 0.6648, 0.3435, 0.9635], ["Hf", 0.1687, 0.0377, 0.9297], ["O", 0.3308, 0.6749, 0.9628], ["O", 0.9952, 0.9949, 0.9622], ["N", 0.3487, 0.0316, 0.777], ["O", 0.4917, 0.3104, 0.846], ["N", 0.3212, 0.1586, 0.663], ["Hf", 0.4741, 0.8013, 0.6934], ["O", 0.3494, 0.8542, 0.7182], ["N", 0.5824, 0.0116, 0.8885], ["O", 0.8506, 0.1722, 0.9643], ["O", 0.696, 0.6829, 0.7156], ["N", 0.0603, 0.8447, 0.7803], ["O", 0.8637, 0.5431, 0.7931], ["O", 0.4889, 0.5054, 0.9624], ["Hf", 0.9963, 0.6732, 0.9371], ["N", 0.348, 0.4875, 0.8398], ["Hf", 0.8564, 0.7473, 0.7994], ["O", 0.426, 0.7274, 0.9075], ["Hf", 0.3424, 0.8537, 0.9302], ["O", 0.4736, 0.8211, 0.838], ["N", 0.1675, 0.8404, 0.9589], ["Hf", 0.4614, 0.1156, 0.8728], ["O", 0.1653, 0.3126, 0.6594], ["O", 0.3453, 0.6657, 0.6614], ["N", 0.2996, 0.9771, 0.8406], ["O", 0.7995, 0.933, 0.9146], ["Hf", 0.4281, 0.66, 0.8069], ["Hf", 0.0033, 0.3121, 0.6883], ["O", 0.1153, 0.5939, 0.7342], ["Hf", 0.1659, 0.3268, 0.7994], ["N", 0.8373, 0.5227, 0.719], ["Hf", 0.8178, 0.8786, 0.6925], ["O", 0.0301, 0.3383, 0.8456], ["O", 0.6665, 0.9111, 0.7199], ["N", 0.6192, 0.7133, 0.783], ["O", 0.9837, 0.8348, 0.9041], ["N", 0.104, 0.8592, 0.7186], ["O", 0.3203, 0.7555, 0.7874], ["Hf", 0.2137, 0.8172, 0.7571], ["O", 0.5002, 0.3965, 0.7189], ["Hf", 0.1753, 0.0186, 0.812], ["Hf", 0.3513, 0.5399, 0.9326], ["O", 0.4911, 0.4763, 0.6626], ["O", 0.8404, 0.0426, 0.8524], ["N", 0.8405, 0.2582, 0.7181]]}, "definitions": "The barrier for holes is the channel's valence edge less the insulator's, and that for electrons is the insulator's conduction edge less the channel's. By our own rule, the glass's valence edge passes over one filled level for every 20 anions, which in oxides usually puts it 0.2 to 0.7 eV under the highest, and with nitrogen can put it further. Its conduction edge passes over up to as many empty levels that are spread over fewer than ten atoms.", "run_times": ["r²SCAN and HSE06 on the channel's crystal (8 atoms): 8 s on 16 vCPUs (Intel Xeon).", "melt, quench and vibrations of the glass with PET-MAD, 6 runs (105 atoms): 884 to 3,028 s each on 4 vCPUs (AMD EPYC, Intel Xeon).", "r²SCAN relaxation of the glass in the DFT code, 6 runs (105 atoms): 165 to 512 s each on 16 vCPUs (AMD EPYC, Intel Xeon).", "levels of the glass in the DFT code, once with HSE06 and twice with dielectric-dependent PBE0, 6 runs (105 atoms): 536 to 952 s each on 16 vCPUs (AMD EPYC, Intel Xeon).", "melt and quench of the insulator on the channel with PET-MAD, 10 runs (278 atoms): 1,070 to 1,965 s each on 16 vCPUs (AMD EPYC, Intel Xeon).", "r²SCAN relaxation of the stack in the DFT code, 10 runs (374 atoms): 221 to 804 s each on 16 vCPUs (AMD EPYC, Intel Xeon)."]}